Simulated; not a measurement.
{"formula": "Sc3Ag2Sn4", "space_group": "C2/m", "property": "optical response and colour of a metal", "method": {"name": "r²SCAN", "program": "dft", "known_error": "In our tests on 21 metals, its reflectance near 633 nm missed the measured one by 4 percentage points in the median, but by 19 to 28 in copper, TiN and AuAl₂, and in an earlier test by 38 in VN."}, "notes": ["The spectrum is that of independent particles, without local fields or spin–orbit coupling. The free electrons' damping isn't calculated, but taken as 0.1 eV. The transitions between bands are smeared by 0.1 eV, and their lifetimes, which would smooth peaks and dips, are left out.", "A reflectance is a flat surface's at normal incidence, and the colour is that of its mirror reflection in daylight. They and ε are means over polarisations. The film is free-standing and has that mean ε, and the sunlight is AM1.5G. The sphere is far smaller than the wavelength, and a value for a range is a mean over photon energy.", "r²SCAN puts the filled d bands of Ag too high, so any transitions from them begin too low, in a true metal by some tenths of an eV.", "The lowest plasmon is taken as the first energy at which ε₁ rises through zero with an ε₂ under 2, or under 5 if that zero is sharp. The strongest peak of energy loss can lie far higher. Over 8 eV ε₁ often grazes zero, so the plasmon can be many eV wide, and another zero could have counted. Its energy hasn't been tested against measurement."], "structure": {"cell": {"a": 15.882, "b": 4.312, "c": 6.603, "beta": 114.84}, "sites": [["Sc", "2a", 0, 0, 0], ["Sc", "4i", 0.1221, 0, 0.6095], ["Ag", "4i", 0.3131, 0, 0.0221], ["Sn", "4i", 0.2138, 0, 0.2961], ["Sn", "4i", 0.497, 0, 0.71]], "relaxed_in": "r²SCAN", "starting_structure": "a calculated one from the Alexandria database"}, "values": {"unscreened_plasma_energy_of_free_electrons_eV": 3.34, "least_unscreened_plasma_energy_over_polarisations_eV": 1.95, "polarisation_of_plasmon_and_onset": "in the direction in which the crystal conducts best", "lowest_plasmon_eV": 13.54, "interband_onset_eV": null, "reflectance_percent": {"450 nm": 51, "550 nm": 56, "633 nm": 55, "650 nm": 55}, "permittivity_at_633_nm": {"ε1": 1.8, "ε2": 23}, "interband_ε2": {"0.5 eV": 48, "0.75 eV": 39, "1 eV": 31, "1.25 eV": 23, "1.5 eV": 27, "2 eV": 24, "3 eV": 12, "5 eV": 7.8}, "colour_CIELAB": {"L*": 79, "a*": -1, "b*": 4, "C*": 4}, "sunlight_absorbed_by_an_opaque_piece_percent": 43, "daylight_through_a_10_nm_film_percent": 22, "width_of_hyperbolic_range_eV": 0.0, "absorption_of_a_small_sphere_in_water_um2_per_um3": {"400 to 700 nm": 16, "700 to 1350 nm": 5.1}, "mean_interband_ε2_from_800_to_2500_nm": 32}, "ground_state": {"method": "r²SCAN", "program": "dft", "energy_above_hull_meV_per_atom": 83, "magnetic_order": "none"}, "notes_on_the_results": {"notes": ["The free electrons' plasma energy is 3.34 eV (4.1 at 7° from c, 3.6 along b and 1.9 nearly perpendicular to the bc plane). The plasmon is given for light polarised in the direction in which the crystal conducts best. That polarisation's ε₁ first rises through zero at 1.32 eV, but with an ε₂ of 23 that is too damped to count as a plasmon. The lowest zero that is sharp, or has little loss, is the plasmon at 13.54 eV.", "For light polarised in the direction in which the crystal conducts best, the ε₂ of the transitions between bands is already over 1 at 0.3 eV, the lowest energy that is looked at, so no onset is given. A clear window, in which it stays under 1 just above the plasmon, is looked for only where the plasmon lies under 5 eV.", "At 633 nm, by axis, ε is −1.1 + 17i along b, 0.43 + 23i at 49° from a and 6.1 + 30i at 24° from c. Depending on the polarisation, the reflectance runs from 53 to 59%, a contrast of 6 points.", "The absorption of a small sphere of it in water has no strong, clear peak between 0.5 and 5 eV, but rises to 69 μm² per μm³ by 5 eV. The sphere's plasmon needs ε₁ near −3.5 and a small ε₂.", "From 0.3 eV, the lowest energy that is looked at, to 1.32 eV, ε₁ is negative for one polarisation and positive for another, and that is the widest of several such stretches. But to count as hyperbolic it has to be larger in size than ε₂ in both, and no such range is 0.05 eV wide. Within that stretch it comes nearest at 0.54 eV, where ε is −36 + 64i at 10° from c and 22 + 39i at 14° from a."]}, "run_times": {"this_property": ["r²SCAN single point with independent-particle optics (9 atoms, 320 k-points, 160-point k-mesh for the optics, 138 bands, k·p interpolation between the k-points): 2.4 min on 4 vCPUs (AMD EPYC)."]}}